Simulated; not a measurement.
{"material": "amorphous SiO₂/largely crystalline HfO₂ with an oxide layer of 50% Nd and 50% W", "family": "dipole layers between amorphous silica and largely crystalline hafnia", "design": {"dopant": "W", "codopant": "Nd", "share": 50}, "added_cations_1e14_per_cm2": {"Nd": 3.63, "W": 3.63}, "method": "Learned potentials made this structure. NEP89 quenched the two films, and PET-MAD relaxed them, and then, with every mass set to 25 u, melted the middle of the stack at 5000 K, held it at 3200 K for 4.5 ps, cooled it to 1400 K in 9 ps and then to 100 K, and relaxed it. r²SCAN in our DFT code at 500 eV (PAW, Γ point, dipole correction) then relaxed it for up to 12 steps, towards 0.12 eV/Å. Atoms tagged 0 stayed where the potentials put them, and those tagged 2 moved as one body. The undoped stacks' and crystalline oxides' values were calculated beforehand in our DFT code, with the same PAW files. A threshold shift is the vacuum step of a blank, which is the same stack with a layer of HfO₂, less this stack's. The learned potential is poor for open 4f shells, so it melted La in place of Nd, and only the DFT relaxation tells the two apart. There Nd is trivalent, with its 4f electrons held in the core, so their levels are left out of the gap.", "check_against_measurements": "This method missed its check: for six elements, differences between mean shifts were 0.32 V off, where 0.25 was allowed and predicting no change gives 0.44. That supports a large change's direction, and not its size. The other quantities are unchecked. No measured shift was compared for Nd. No measured shift was compared for W.", "limits": "There is no silicon channel, gate metal or fixed charge, and the layer was put at the interface by hand. The potentials have no explicit long-range electrostatics. PET-MAD's energies favour large dipoles more than r²SCAN's do, so it probably exaggerates differences between layers. The slab's free faces can set its gap. The melt's height is fixed by an assumed volume for each oxide, which the added thickness mostly repeats.", "note": "This is one small glass. Its step scatters from glass to glass by 0.6 to 1.2 V, depending on the layer, so only the mean of many is a prediction. A state's shares are as our DFT code divides it among the atoms, and another division would give other shares.", "caution": "Some of these results are doubtful; see the notes after them.", "zero_of_the_shifts": "The blank only adds HfO₂ to HfO₂, which should shift nothing, yet its vacuum step lies 0.26 ± 0.05 V from that of the stack with no layer, for an unknown cause. So the zero of these shifts is unsure by about that much, and those from the blank were mostly more negative than the measured ones.", "threshold_shift_of_all_cells_V": {"mean": -0.322, "standard_error": 0.081, "cells": 128, "mean_from_the_stack_with_no_layer": -0.058}, "r2SCAN": {"vacuum_step_hafnia_less_silica_eV": -1.713, "slab_gap_eV": 3.432, "highest_filled_state_shares": {"O": 0.94, "Si": 0.0, "Hf": 0.05, "Nd": 0.0, "W": 0.01}, "lowest_empty_state_shares": {"O": 0.4, "Si": 0.01, "Hf": 0.01, "Nd": 0.05, "W": 0.53}, "threshold_shift_V": 0.121, "largest_force_left_eV_per_angstrom": 0.095, "dopants": {"Nd": {"effective_coordination_number": 5.22, "oxygen_bond_angstrom": 2.37, "share_of_its_oxygens_on_Si": 0.32, "share_of_its_oxygens_on_Hf": 0.27}, "W": {"effective_coordination_number": 4.25, "oxygen_bond_angstrom": 1.805, "share_of_its_oxygens_on_Si": 0.06, "share_of_its_oxygens_on_Hf": 0.41}}, "Si_O_Si_bridges": 45, "oxygens_on_one_Si": 6, "O_O_bonds": 0}, "structure_from_the_learned_potentials": {"cell_angstrom": [10.5, 10.5, 30.0], "elements": "O O O Si O Si O Si O O O Si Si O Si O Si O O Si O O O Si Si O O O Si Si O Si O Si O Si O Si O Si O O Si O Si O O O O Si O O O O O O O O O O Si O Si O Si O O O O O Si O O O O O Hf O Hf Hf Hf Hf O O O O Hf O O Hf O O Hf O O Hf O O Hf O O O Hf O O O O Hf O Hf Hf O O O Hf O Hf O Hf O Hf O O Hf O O O O O O O O O O Hf Hf O Hf O Hf O O Hf O O O Nd Nd O O O O W O O O O W O O O O W O O Nd O O Nd W", "tags": "00010110010111000001011011011100011010101001101101001010110000110101000111112111221121212222221222112111212122122211121211122221211211212212211211111111111111111111111111", "positions_angstrom": [[5.747, 2.725, 7.549], [1.735, 3.892, 5.581], [0.318, 4.396, 7.727], [6.31, 3.038, 9.006], [6.294, 5.914, 7.409], [4.63, 3.46, 11.397], [1.445, 3.839, 10.007], [0.259, 4.372, 6.1], [9.318, 0.576, 5.319], [9.396, 7.301, 11.679], [5.131, 6.697, 5.314], [9.558, 8.754, 11.017], [0.52, 4.957, 9.248], [0.66, 1.871, 11.725], [8.843, 1.992, 5.979], [10.344, 5.91, 5.696], [7.461, 5.685, 8.511], [9.013, 8.357, 5.959], [1.593, 8.544, 7.683], [6.548, 9.03, 10.969], [6.5, 4.325, 5.358], [5.587, 8.924, 9.674], [10.003, 9.991, 12.004], [5.953, 2.95, 5.96], [1.507, 7.969, 9.186], [6.228, 7.917, 12.038], [3.918, 0.04, 8.546], [9.729, 5.128, 10.22], [1.207, 3.378, 14.149], [4.194, 8.944, 8.898], [9.634, 3.344, 5.489], [9.035, 6.769, 6.161], [1.346, 0.962, 8.351], [1.685, 3.105, 11.41], [5.751, 2.45, 12.088], [6.416, 5.857, 5.78], [0.261, 8.656, 9.934], [2.049, 9.017, 6.2], [6.865, 1.752, 9.812], [10.226, 0.905, 8.382], [7.464, 6.339, 10.0], [4.352, 7.884, 7.652], [3.193, 3.701, 6.309], [1.338, 6.362, 9.183], [8.617, 5.946, 11.149], [0.735, 9.336, 5.343], [2.947, 8.42, 9.844], [8.031, 5.235, 12.442], [9.304, 1.963, 7.548], [6.87, 1.465, 11.41], [8.743, 6.346, 7.734], [9.842, 10.011, 7.655], [10.296, 0.724, 15.718], [4.4, 3.028, 5.396], [8.089, 9.161, 10.442], [3.531, 5.275, 6.79], [5.078, 3.659, 9.856], [3.235, 2.495, 11.437], [7.236, 1.981, 5.644], [2.794, 10.474, 6.308], [9.833, 9.723, 6.055], [7.792, 6.409, 5.206], [9.81, 1.017, 11.46], [8.382, 1.602, 11.995], [3.943, 6.858, 6.416], [9.684, 0.981, 9.865], [7.516, 4.09, 8.828], [10.165, 3.504, 14.406], [2.828, 7.73, 5.603], [3.059, 2.506, 7.431], [2.815, 0.906, 7.661], [6.21, 0.001, 11.696], [9.476, 0.408, 20.441], [2.142, 2.056, 16.89], [5.757, 9.136, 17.177], [5.706, 2.325, 21.118], [0.443, 5.541, 24.364], [4.393, 4.816, 12.143], [5.657, 8.87, 19.213], [8.951, 9.345, 19.291], [2.194, 8.205, 23.259], [7.442, 5.541, 24.364], [6.037, 4.759, 14.731], [9.132, 2.845, 21.179], [7.444, 6.794, 22.78], [5.688, 7.609, 20.95], [9.192, 8.204, 23.262], [3.814, 7.844, 19.015], [7.441, 4.07, 22.976], [5.689, 2.954, 23.266], [0.442, 9.32, 22.976], [9.191, 4.393, 24.791], [7.444, 0.289, 24.37], [7.44, 1.543, 22.788], [4.498, 5.114, 19.491], [0.442, 0.288, 24.37], [5.697, 9.642, 24.792], [2.192, 4.391, 24.794], [8.43, 1.498, 16.471], [2.258, 2.785, 21.178], [7.445, 9.322, 22.973], [1.871, 0.493, 20.168], [8.865, 3.979, 18.844], [4.241, 10.212, 19.792], [5.687, 1.586, 24.743], [7.554, 10.389, 15.17], [2.19, 6.834, 24.732], [0.44, 1.886, 20.647], [5.692, 6.836, 24.734], [3.941, 5.541, 24.362], [2.3, 9.281, 19.27], [3.939, 4.068, 22.974], [9.19, 9.64, 24.794], [9.194, 1.584, 24.743], [0.429, 6.9, 20.617], [7.501, 7.818, 19.01], [5.867, 3.771, 18.705], [2.19, 1.581, 24.745], [7.596, 6.583, 20.61], [5.69, 4.396, 24.788], [3.744, 6.546, 20.571], [7.078, 4.785, 20.12], [4.124, 2.529, 18.984], [2.19, 2.951, 23.269], [0.442, 6.793, 22.779], [3.942, 6.794, 22.779], [2.195, 9.639, 24.789], [5.073, 9.29, 14.337], [9.195, 6.834, 24.736], [7.045, 7.484, 15.1], [2.212, 8.096, 21.108], [0.442, 1.541, 22.787], [9.47, 5.756, 19.826], [0.37, 8.418, 19.239], [9.19, 2.953, 23.268], [3.827, 1.53, 20.611], [3.939, 1.542, 22.787], [5.695, 8.205, 23.26], [7.544, 2.455, 19.083], [3.944, 0.288, 24.37], [3.947, 9.321, 22.976], [0.349, 3.21, 19.191], [7.584, 1.432, 20.737], [0.442, 4.068, 22.977], [1.575, 4.065, 12.698], [1.966, 6.29, 17.238], [2.444, 4.026, 18.339], [3.726, 0.611, 13.297], [0.12, 6.552, 15.048], [9.135, 7.974, 21.172], [2.037, 4.382, 15.227], [1.947, 5.658, 20.211], [1.778, 6.183, 15.491], [4.718, 4.016, 16.909], [9.353, 3.092, 17.102], [4.682, 2.122, 14.675], [2.513, 10.102, 14.887], [1.544, 0.631, 16.036], [3.023, 7.056, 14.579], [7.53, 2.755, 14.992], [1.772, 9.937, 17.431], [6.358, 2.0, 16.988], [6.407, 9.088, 15.483], [8.677, 10.413, 17.727], [7.342, 4.636, 17.571], [5.184, 6.503, 13.392], [1.883, 1.916, 14.265], [7.014, 10.135, 20.048], [8.5, 4.946, 14.773], [5.76, 3.152, 15.633]]}, "structure_after_r2SCAN": {"cell_angstrom": [10.5, 10.5, 30.0], "elements": "O O O Si O Si O Si O O O Si Si O Si O Si O O Si O O O Si Si O O O Si Si O Si O Si O Si O Si O Si O O Si O Si O O O O Si O O O O O O O O O O Si O Si O Si O O O O O Si O O O O O Hf O Hf Hf Hf Hf O O O O Hf O O Hf O O Hf O O Hf O O Hf O O O Hf O O O O Hf O Hf Hf O O O Hf O Hf O Hf O Hf O O Hf O O O O O O O O O O Hf Hf O Hf O Hf O O Hf O O O Nd Nd O O O O W O O O O W O O O O W O O Nd O O Nd W", "tags": "00010110010111000001011011011100011010101001101101001010110000110101000111112111221121212222221222112111212122122211121211122221211211212212211211111111111111111111111111", "positions_angstrom": [[5.747, 2.725, 7.549], [1.735, 3.892, 5.581], [0.318, 4.396, 7.727], [6.31, 3.045, 9.006], [6.294, 5.914, 7.409], [4.68, 3.496, 11.421], [1.484, 3.824, 9.983], [0.259, 4.372, 6.1], [9.318, 0.576, 5.319], [9.421, 7.314, 11.656], [5.131, 6.697, 5.314], [9.568, 8.771, 11.002], [0.542, 4.947, 9.25], [0.698, 1.875, 11.71], [8.843, 1.992, 5.979], [10.344, 5.91, 5.696], [7.461, 5.685, 8.511], [9.013, 8.357, 5.959], [1.593, 8.544, 7.683], [6.558, 9.037, 10.964], [6.5, 4.325, 5.358], [5.593, 8.938, 9.67], [10.008, 9.999, 11.998], [5.953, 2.95, 5.96], [1.512, 7.965, 9.184], [6.249, 7.924, 12.028], [3.918, 0.04, 8.546], [9.756, 5.111, 10.227], [1.33, 3.377, 14.11], [4.2, 8.944, 8.895], [9.634, 3.344, 5.489], [9.035, 6.769, 6.161], [1.346, 0.962, 8.351], [1.731, 3.097, 11.391], [5.795, 2.462, 12.095], [6.416, 5.857, 5.78], [0.274, 8.673, 9.923], [2.049, 9.017, 6.2], [6.862, 1.75, 9.798], [10.226, 0.905, 8.382], [7.485, 6.33, 10.004], [4.352, 7.884, 7.652], [3.193, 3.701, 6.309], [1.346, 6.359, 9.179], [8.651, 5.951, 11.144], [0.735, 9.336, 5.343], [2.954, 8.407, 9.829], [8.097, 5.26, 12.468], [9.304, 1.963, 7.548], [6.9, 1.471, 11.394], [8.743, 6.346, 7.734], [9.842, 10.011, 7.655], [10.546, 0.789, 15.775], [4.4, 3.028, 5.396], [8.097, 9.173, 10.428], [3.531, 5.275, 6.79], [5.1, 3.689, 9.87], [3.296, 2.515, 11.455], [7.236, 1.981, 5.644], [2.794, 10.474, 6.308], [9.833, 9.723, 6.055], [7.792, 6.409, 5.206], [9.841, 1.029, 11.46], [8.407, 1.619, 11.979], [3.943, 6.858, 6.416], [9.698, 0.987, 9.866], [7.516, 4.09, 8.828], [10.296, 3.468, 14.404], [2.828, 7.73, 5.603], [3.059, 2.506, 7.431], [2.815, 0.906, 7.661], [6.223, 0.016, 11.687], [9.746, 0.427, 20.44], [2.389, 2.177, 16.888], [6.023, 9.17, 17.167], [5.982, 2.358, 21.109], [0.714, 5.536, 24.375], [4.492, 4.835, 12.203], [5.925, 8.889, 19.197], [9.213, 9.382, 19.266], [2.465, 8.201, 23.271], [7.713, 5.537, 24.375], [6.259, 4.857, 14.819], [9.409, 2.851, 21.206], [7.714, 6.789, 22.792], [5.958, 7.63, 20.958], [9.463, 8.2, 23.274], [4.083, 7.856, 19.019], [7.711, 4.065, 22.988], [5.96, 2.949, 23.278], [0.712, 9.316, 22.988], [9.462, 4.389, 24.803], [7.714, 0.285, 24.381], [7.711, 1.538, 22.8], [4.744, 5.093, 19.599], [0.713, 0.284, 24.382], [5.968, 9.638, 24.803], [2.463, 4.387, 24.805], [8.687, 1.584, 16.476], [2.526, 2.81, 21.184], [7.716, 9.318, 22.984], [2.15, 0.501, 20.228], [9.13, 4.021, 18.845], [4.511, 10.224, 19.792], [5.958, 1.581, 24.754], [7.821, 10.451, 15.2], [2.461, 6.829, 24.743], [0.709, 1.908, 20.652], [5.963, 6.832, 24.745], [4.212, 5.537, 24.374], [2.574, 9.318, 19.285], [4.21, 4.064, 22.985], [9.461, 9.636, 24.806], [9.464, 1.579, 24.754], [0.692, 6.937, 20.616], [7.77, 7.841, 19.006], [6.118, 3.764, 18.795], [2.46, 1.577, 24.756], [7.869, 6.621, 20.612], [5.96, 4.391, 24.8], [4.008, 6.584, 20.588], [7.377, 4.807, 20.141], [4.368, 2.522, 19.012], [2.461, 2.946, 23.28], [0.713, 6.788, 22.79], [4.213, 6.789, 22.79], [2.465, 9.635, 24.801], [5.292, 9.472, 14.35], [9.465, 6.83, 24.747], [7.226, 7.558, 15.001], [2.474, 8.116, 21.126], [0.713, 1.537, 22.798], [9.737, 5.805, 19.81], [0.639, 8.45, 19.246], [9.461, 2.949, 23.279], [4.086, 1.53, 20.628], [4.21, 1.538, 22.798], [5.966, 8.201, 23.271], [7.854, 2.468, 19.094], [4.215, 0.284, 24.381], [4.218, 9.317, 22.987], [0.615, 3.227, 19.201], [7.865, 1.439, 20.742], [0.713, 4.064, 22.988], [1.62, 4.086, 12.651], [2.217, 6.18, 17.228], [2.735, 4.057, 18.444], [3.981, 0.781, 13.39], [0.303, 6.469, 15.064], [9.4, 7.993, 21.187], [2.214, 4.368, 15.148], [2.206, 5.701, 20.196], [1.983, 6.138, 15.479], [4.916, 4.097, 17.022], [9.604, 3.183, 17.095], [4.871, 2.283, 14.762], [2.802, 10.207, 14.963], [1.803, 0.726, 16.079], [3.244, 6.987, 14.548], [7.727, 2.838, 15.05], [2.018, 10.058, 17.5], [6.569, 2.051, 17.047], [6.638, 9.169, 15.457], [8.925, 10.49, 17.747], [7.526, 4.632, 17.593], [5.36, 6.479, 13.45], [2.05, 1.938, 14.229], [7.286, 10.149, 20.046], [8.676, 4.967, 14.725], [5.974, 3.259, 15.751]]}, "notes_on_the_results": {"known_limit": "Where our DFT code holds a lanthanide's 4f shell in the core, it uses pslibrary's PAW files with an added f projector. That projector was set by agreement with VASP, so a repeat in VASP isn't wholly independent. "}, "run_times": ["melt and quench of 2 cells with the learned potential PET-MAD, 64 runs (170 atoms): 2,180 to 5,684 s each on 4 vCPUs (AMD EPYC, Intel Xeon).", "r²SCAN relaxation in our DFT code, 128 runs (170 atoms): 143 to 1,262 s each on 16 vCPUs (AMD EPYC, Intel Xeon).", "HSE06 single point in our DFT code, 4 runs (170 atoms): 430 to 771 s each on 16 vCPUs (AMD EPYC, Intel Xeon)."]}